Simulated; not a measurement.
{"formula": "CuMnF6", "space_group": "P-1", "property": "relaxed structure and formation energy", "method": {"name": "r²SCAN+U (U = 3 eV on Cu and 1.7 eV on Mn)", "program": "dft", "known_error": "On oxides, oxysalts and halides of mono- and divalent Cu in our tests, each left out of the fit of its elements' energies, it missed measured formation enthalpies by 0.02 eV per atom on average. Its competing phases and elements may have used one too. Put on one zero, their energies agreed within 0.13 meV per atom in nine of ten, but about one magnetic run in fifty ended in another state."}, "notes": ["A learned potential took the relaxation's first steps, and DFT finished it. No distortion of lower symmetry was looked for, except any that an order of spins or orbitals brings, so the crystal may be unstable against one.", "The hull is built from a list of measured and predicted phases of these elements, in the same method. Most of those were relaxed by a learned potential and then loosely by DFT, which in a few left the potential's cell as it was.", "The energies of the metals with a U, and of O₂, F₂ and Cl₂, each have a shift that is fitted to measured formation enthalpies.", "In our tests on fluorides of Cr and Co, the method favoured the metal's higher valence by about 0.2 eV per metal atom, which bears on the energy above the hull.", "A label such as F1 counts that element's sites, in the structure's order.", "The formation energy is relative to Cu's fitted energy, Mn's fitted energy and F₂'s fitted energy.", "Its gap is called direct or indirect in the zone of the magnetic cell, which is twice as large as the crystal's primitive cell and folds its bands.", "In our tests on five chlorides and bromides, the gap in r²SCAN with a U was up to 1.5 eV too narrow. We have tested no fluoride, whose gap may be several eV too narrow.", "r²SCAN+U can choose the wrong magnetic order, or give one to a crystal that really has none.", "Where Cu is beyond divalent, the gap and the moments can be false: r²SCAN with a U gave both to LaCuO₃, whose films are paramagnetic metals (Wang et al., arXiv:2504.07369, 2025).", "With a U, an order of the d orbitals can distort a crystal far more than it really does."], "caution": "Some of these results are doubtful; see the notes after them.", "values": {"formation_energy_eV_per_atom": -2.284, "energy_above_hull_meV_per_atom": 0, "band_gap_eV": 2.18, "gap_is_direct": false, "least_direct_gap_eV": 2.31, "density_g_per_cm3": 4.19, "volume_Å3_per_atom": 11.53, "magnetic_order": "antiferromagnetic", "kind_of_order_is_decided_in_this_method": true, "net_moment_μB_per_formula_unit": 0.0, "dimensions_of_bonding": 3, "is_polar": false, "nearest_neighbours_Å": {"Mn–F": 1.8, "Cu–F": 1.9}, "neighbours": {"Cu": "6 F (2 at 1.90 and 4 at 2.06 Å) [CuF₆ octahedron]", "Mn": "6 F (4 at 1.80 and 2 at 1.84 Å) [MnF₆ octahedron]", "F1": "1 Mn at 1.84 Å and 1 Cu at 1.90 Å (Mn–F–Cu 140°)", "F2": "1 Mn at 1.80 Å and 1 Cu at 2.06 Å (Mn–F–Cu 140°)", "F3": "1 Mn at 1.80 Å and 1 Cu at 2.06 Å (Mn–F–Cu 141°)"}, "shortest_distances_of_other_pairs_Å": {"Cu–Mn": 3.51}, "lowest_mixture_of_other_formulas": [{"formula": "MnF4", "space_group": "I4_1/a", "share_of_atoms": 0.625, "formation_energy_eV_per_atom": -2.434, "structure_is_from": "the Materials Project"}, {"formula": "CuF2", "space_group": "P2_1/c", "share_of_atoms": 0.375, "formation_energy_eV_per_atom": -1.878, "structure_is_from": "the Materials Project"}], "energy_above_that_mixture_meV_per_atom": -58}, "structure": {"cell": {"a": 4.865, "b": 4.902, "c": 5.193, "alpha": 91.98, "beta": 116.09, "gamma": 119.06}, "sites": [["Cu", "1a", 0, 0, 0], ["Mn", "1g", 0, 0.5, 0.5], ["F", "2i", 0.1294, 0.8732, 0.7444], ["F", "2i", 0.1354, 0.7313, 0.2671], ["F", "2i", 0.4622, 0.6007, 0.7344]], "relaxed_in": "r²SCAN+U (U = 3 eV on Cu and 1.7 eV on Mn)", "before_relaxation": {"source": "a calculated one from the Alexandria database", "space_group": "R-3", "cell": {"a": 5.043, "c": 13.385}, "sites": [["Cu", "3a", 0, 0, 0], ["Mn", "3b", 0, 0, 0.5], ["F", "18f", 0.0118, 0.387, 0.2475]]}}, "notes_on_the_results": {"notes": ["The crystal's relaxation began in space group R-3 with 8 atoms in the primitive cell, and didn't keep that symmetry.", "No other structure of this formula was found to lie lower.", "In rougher runs, whose k-points may differ, another magnetic order has nearly the lowest one's energy, and a gap in r²SCAN+U that is about 0.4 eV narrower.", "Occupations of the d shells' natural orbitals, out of 1 for each spin, with U = 3 eV on Cu and 1.7 eV on Mn: Cu, majority 0.99 × 4, 0.98 and minority 1.00, 0.99 × 2, 0.98, 0.17; Mn, majority 0.99 × 3, 0.41, 0.39 and minority 0.30, 0.27, 0.14, 0.13, 0.12.", "The electrons with a U may settle in several states, and this is the lowest that a search found in this cell. The orbitals with a U have less symmetry than the starting structure, and the atoms were free to follow."]}, "run_times": {"relaxation_and_ground_state": ["The learned potential PET-OMat, first guess at the structure, which DFT may not use (8 atoms): 9 s on 4 vCPUs (AMD EPYC).", "r²SCAN+U single point (8 atoms, 98 k-points, spin-polarised): 14 s on 4 vCPUs (AMD EPYC).", "r²SCAN+U search for the lowest filling of the orbitals, 3 runs (spin-polarised, light settings): from 9 s (16 atoms, 18 k-points) to 35 s (8 atoms, 3×3×3 k-mesh) on 4 vCPUs (AMD EPYC), summing to 72 s.", "r²SCAN+U single point, 20 runs: from 9 s (8 atoms, 120 k-points, light settings) to 15 s (8 atoms, 144 k-points, spin-polarised, light settings) on 4 vCPUs (AMD EPYC), summing to 4.3 min.", "r²SCAN+U single point, 20 runs (spin-polarised): from 6 s (16 atoms, 72 k-points, light settings) to 21 s (32 atoms, 36 k-points, light settings) on 16 vCPUs (AMD EPYC), summing to 4.7 min.", "r²SCAN+U relaxation (8 atoms, 98 k-points, spin-polarised, 8 steps): 25 s on 4 vCPUs (AMD EPYC).", "r²SCAN+U relaxation, 2 runs (8 atoms, 120 k-points, spin-polarised): 15 s (7 steps) and 25 s (15 steps) on 16 vCPUs (AMD EPYC).", "r²SCAN+U single point with band energies, 3 runs (16 atoms, 224 k-points, spin-polarised): from 24 s (bands at 45 k-points) to 25 s (bands at 190 k-points) on 16 vCPUs (AMD EPYC), summing to 73 s.", "Together these used 2.2 vCPU-hours."]}}